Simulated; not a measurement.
{"formula": "ZrNi2Rh", "space_group": "P4/mmm", "property": "orbital make-up of the electronic states", "method": {"name": "r²SCAN, with Löwdin's projections of the states", "program": "our DFT code", "known_error": "In our tests on 61 crystals, our DFT code and VASP agreed within 0.05 eV on a centre and 1 point on a share nine times in ten, but another choice of orbitals often changes a share by 10 to 60% of itself, and typically moves a centre by 0.1 eV, or by 0.3 for an early metal's d and 0.7 for a metal's p."}, "notes": ["Our DFT code projects the states on free atoms' orbitals, made orthogonal by Löwdin's method, and our own script averages over energy, so counts and shares are approximate.", "A shell's centre is the mean energy of the middle 80% of its filled states, over all its element's atoms, and its marks are the means around their 10% and 90% points. Its count includes its share of the bonds, so a formally empty shell has one too.", "Energies are from the Fermi level, and states are counted down to −12 eV, or −17 for Zr 4d. A shell may have gaps between its marks, so its centre is a mean and needn't be a level. Weight in a distant band can pull a mark far out, and the centre too.", "Densities of states are of both spins, and are converged to about 5%, except beside narrow peaks and in dips. Those at the Fermi level are averaged over about 0.1 eV, so beside a steep edge they take in its tail.", "The rest of the states lies in shells that aren't named, such as most elements' outer s, or in no orbital, as between the atoms. Most metals' empty p shells aren't projected on, so their neighbours' counts and shares take in part of that weight."], "caution": "The crystal's structure or ground state is in some doubt; see the notes after the results.", "structure": {"cell": {"a": 3.771, "c": 3.851}, "sites": [["Zr", "1a", 0, 0, 0], ["Ni", "2e", 0, 0.5, 0.5], ["Rh", "1c", 0.5, 0.5, 0]], "relaxed_in": "r²SCAN", "starting_structure": "a calculated one from the Alexandria database"}, "values": {"filled_shells": {"Zr 4d": {"electrons_per_atom": 3.1, "centre_eV": -3.06, "lower_mark_eV": -4.9, "upper_mark_eV": -0.9}, "Ni 3d": {"electrons_per_atom": 8.8, "centre_eV": -1.91, "lower_mark_eV": -3.6, "upper_mark_eV": -0.8}, "Rh 4d": {"electrons_per_atom": 8.4, "centre_eV": -2.85, "lower_mark_eV": -4.6, "upper_mark_eV": -0.9}}, "states_at_the_fermi_level_per_eV_per_atom": 0.64, "mean_states_per_eV_per_atom_in_ranges_from_the_fermi_level": {"−1.5 to 0 eV": 1.5, "−0.3 to 0 eV": 0.55, "0 to 0.3 eV": 0.54, "0 to 1.5 eV": 0.36}, "shares_at_the_fermi_level_percent": {"Ni 3d": 66, "Rh 4d": 20, "Zr 4d": 6, "the rest": 8}, "states_at_the_fermi_level_per_eV_per_atom_of_its_element": {"Zr 4d": 0.16, "Ni 3d": 0.84, "Rh 4d": 0.51}}, "ground_state": {"method": "r²SCAN", "program": "our DFT code", "energy_above_hull_meV_per_atom": 0, "magnetic_order": "ferromagnetic"}, "notes_on_the_results": {"notes": ["Within 1.5 eV of the Fermi level the density of states, per eV and atom and averaged over about 0.1 eV, is highest (2.94) at the lower end of that range. Within 1.5 eV of the Fermi level it is lowest (0.050) at +0.80 eV.", "The remaining notes are on the crystal's structure and ground state.", "DFT often gives a metal weak moments that the real one lacks, so this one's may not be real."]}, "run_times": {"this_property": ["Our DFT code, r²SCAN single point with density of states (4 atoms, 900 k-points, 17×17×17 k-mesh for the density of states, spin-polarised): 51 s on 4 vCPUs (AMD EPYC)."]}}